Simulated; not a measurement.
{"formula": "BaHfSi3O9", "space_group": "P-6c2", "property": "vacancy", "of": {"defect": "O vacancy", "site": ["O", "6k", 0.4202, 0.2827, 0.25], "charge": 0}, "method": {"name": "r²SCAN supercell, relaxed in a fixed cell", "program": "dft", "known_error": "In 25 pure metals the vacancy's energy was 0.3 eV from the measured one on average and up to 1.1 eV off, and O's in twelve oxides 0.8 eV and up to 1.9; no alloy or metallic compound was checked, and of magnetic compounds only two oxides, whose O vacancies were 0.3 and 0.9 eV too high."}, "notes": ["It is in a supercell of 84 atoms that repeats every 10.0 Å.", "In the compound the chemical potential of O is at most its element's, and wherever it is lower, the vacancy costs less by as much.", "Only the neutral defect was calculated, though in a crystal with a gap a charged one may cost less.", "An element's sites are numbered in the order in which the structure lists them.", "The values leave out spin–orbit coupling.", "The remaining notes are on the crystal's structure and ground state.", "The gap in r²SCAN is typically 20 to 30% too narrow, by our tests."], "values": {"formation_energy_with_its_atom_put_in_its_element_eV": 5.91, "the_same_with_no_atom_moved_eV": 6.6, "element_as": "O₂ molecules", "change_of_net_moment_muB": 0.0}, "structure": {"cell": {"a": 6.772, "c": 10.021}, "sites": [["Ba", "2a", 0, 0, 0], ["Hf", "2c", "1/3", "2/3", 0], ["Si", "6k", 0.4443, 0.0529, 0.25], ["O", "6k", 0.4202, 0.2827, 0.25], ["O", "12l", 0.0869, 0.4081, 0.1165]], "relaxed_in": "r²SCAN", "starting_structure": "a calculated one from the Materials Project"}, "ground_state": {"method": "r²SCAN", "program": "dft", "energy_above_hull_meV_per_atom": 0, "magnetic_order": "none"}, "notes_on_the_results": {"notes": ["Of the sites that DFT relaxed, the cheapest is O1.", "Relaxing moves the nearest atoms: 2 Si by 0.21 Å inwards. The only distance that shortens by 0.4 Å or more, to under 3.6 Å, is Si–Si, from 3.01 to 2.52 Å.", "The crystal's gap in r²SCAN is 5.34 eV, and the vacancy leaves 2.0 electrons in it, about 0.6 eV above the valence band.", "A learned potential (PET-OMat) gave DFT its first guesses, and found no other low minimum by pushing the atoms around this vacancy. Also relaxed: O2, 0.27 eV higher (its largest move is Si's 0.30 Å and its highest filled level lies about 1.7 eV above the valence band)."]}, "run_times": {"this_property": ["The learned potential PET-OMat, relaxations of a supercell with a vacancy (83 atoms, 2 defect positions): 91 s on 16 vCPUs (AMD EPYC).", "r²SCAN relaxation in a fixed cell, 3 runs (2×2×2 k-mesh): from 28 s (84 atoms, 5 steps) to 75 s (83 atoms, 7 steps) on 16 vCPUs, summing to 2.6 min.", "r²SCAN single point, 7 runs (83 atoms): from 24 s to 56 s (both of those: 2×2×2 k-mesh) on 16 vCPUs (AMD EPYC), summing to 5.0 min.", "r²SCAN single point, 2 runs (28 atoms): 17 s (24 k-points) and 28 s (81 k-points) on 4 vCPUs (AMD EPYC).", "Together these used 2.5 vCPU-hours.", "Its runs, timed or not, include those on the perfect crystal, but not any shared ones behind its element's energy."]}}